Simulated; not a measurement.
{"formula": "Ti2Ni2GaSb", "space_group": "I-42d", "property": "orbital make-up of the electronic states", "method": {"name": "r²SCAN, with Löwdin's projections of the states", "program": "our DFT code", "known_error": "In our tests on 61 crystals, our DFT code and VASP agreed within 0.05 eV on a centre and 1 point on a share nine times in ten, but another choice of orbitals often changes a share by 10 to 60% of itself, and typically moves a centre by 0.1 eV, or by 0.3 for an early metal's d and 0.7 for a metal's p."}, "notes": ["Our DFT code projects the states on free atoms' orbitals, made orthogonal by Löwdin's method, and our own script averages over energy, so counts and shares are approximate.", "A shell's centre is the mean energy of the middle 80% of its filled states, over all its element's atoms, and its marks are the means around their 10% and 90% points. Its count includes its share of the bonds, so a formally empty shell has one too.", "Energies are from the valence-band top, and states are counted down to −12 eV, or −17 for Ti 3d, Ga 4s, Ga 4p, Sb 5s and Sb 5p. A shell may have gaps between its marks, so its centre is a mean and needn't be a level. Weight in a distant band can pull a mark far out, and the centre too.", "The shares of the highest filled and the lowest empty state are means over any states that are degenerate with them. Those within 0.3 eV can differ, since a flatter band nearby can outweigh that state.", "The rest of the states lies in shells that aren't named, such as most elements' outer s, or in no orbital, as between the atoms. Most metals' empty p shells aren't projected on, so their neighbours' counts and shares take in part of that weight.", "These states are calculated without spin–orbit coupling, which would split Sb 5p.", "The remaining notes are on the crystal's structure and ground state.", "In an intermetallic compound, boride, carbide or silicide of a transition metal, the gap in r²SCAN can be too wide as well as too narrow."], "structure": {"cell": {"a": 5.783, "c": 11.537}, "sites": [["Ti", "8c", 0, 0, 0.2422], ["Ni", "8d", 0.2453, 0.25, 0.125], ["Ga", "4a", 0, 0, 0], ["Sb", "4b", 0, 0, 0.5]], "relaxed_in": "r²SCAN", "starting_structure": "a calculated one from the Open Quantum Materials Database"}, "values": {"filled_shells": {"Ti 3d": {"electrons_per_atom": 2.9, "centre_eV": -1.61, "lower_mark_eV": -4.5, "upper_mark_eV": -0.2}, "Ni 3d": {"electrons_per_atom": 8.8, "centre_eV": -2.26, "lower_mark_eV": -3.4, "upper_mark_eV": -1.3}, "Ga 4s": {"electrons_per_atom": 1.3, "centre_eV": -6.41, "lower_mark_eV": -7.5, "upper_mark_eV": -3.3}, "Ga 4p": {"electrons_per_atom": 2.7, "centre_eV": -2.06, "lower_mark_eV": -4.9, "upper_mark_eV": -0.4}, "Sb 5s": {"electrons_per_atom": 1.5, "centre_eV": -10.23, "lower_mark_eV": -11.0, "upper_mark_eV": -6.0}, "Sb 5p": {"electrons_per_atom": 3.8, "centre_eV": -3.63, "lower_mark_eV": -5.4, "upper_mark_eV": -0.9}}, "shares_within_0.3_eV_of_the_valence_band_top_percent": {"Ti 3d": 67, "Ga 4p": 15, "Ni 3d": 9, "Sb 5p": 2, "the rest": 7}, "shares_within_0.3_eV_of_the_conduction_band_bottom_percent": {"Ti 3d": 53, "Ni 3d": 30, "Ga 4p": 9, "Sb 5p": 5, "the rest": 3}, "shares_of_the_highest_filled_state_percent": {"Ti 3d": 87, "Ga 4p": 2, "Ni 3d": 2, "Sb 5p": 1, "the rest": 8}, "shares_of_the_lowest_empty_state_percent": {"Ti 3d": 46, "Ni 3d": 36, "Ga 4p": 11, "Sb 5p": 4, "the rest": 3}}, "ground_state": {"method": "r²SCAN", "program": "our DFT code", "energy_above_hull_meV_per_atom": 0, "magnetic_order": "none"}, "run_times": {"this_property": ["Our DFT code, r²SCAN single point with density of states (12 atoms, 6×6×6 k-mesh, 11×11×11 k-mesh for the density of states): 37 s on 16 vCPUs (AMD EPYC)."]}}